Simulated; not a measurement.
{"formula": "Sr3Ge2As4", "space_group": "P2_1/c", "property": "large polarons", "method": {"name": "r²SCAN+rVV10, by Fröhlich's model and Feynman's solution of it, from the band masses, the Born charges and the vibrations at Γ, with the response to a field in r²SCAN", "program": "dft", "known_error": "In our tests on six simple semiconductors and halides, the electrons' coupling lay within 20% of the value that follows from measurements in five (listed by Devreese, arXiv:cond-mat/0004497) and was half of it in CuCl (whose measured phonon we took from memory), and holes, edges of d or f bands and compounds of Pb, Bi or Po weren't tested."}, "notes": ["Spin–orbit coupling is left out. Where an edge is made of the levels of As, other than s levels, it can change that carrier's mass severalfold, and the other values change with the mass.", "Masses are in electron masses, at the polar phonons' energy from each band edge, and α is the Fröhlich coupling. The model leaves out short-range forces, which can trap a carrier whatever its α.", "Here k is in the reciprocal vectors of the cell that is given."], "caution": "Some of these results are doubtful; see the notes after them.", "values": {"electron_frohlich_coupling": null, "electron_polaron_binding_meV": null, "electron_polaron_mass_m_e": null, "hole_frohlich_coupling": 0.899, "hole_polaron_binding_meV": 21, "hole_polaron_mass_m_e": 0.9, "mean_longitudinal_polar_phonon_meV": 23}, "structure": {"cell": {"a": 7.623, "b": 18.507, "c": 7.465, "beta": 111.85}, "sites": [["Sr", "4e", 0.2187, 0.1847, 0.0119], ["Sr", "4e", 0.2555, 0.0627, 0.5114], ["Sr", "4e", 0.2604, 0.559, 0.5031], ["Ge", "4e", 0.212, 0.6287, 0.0281], ["Ge", "4e", 0.3135, 0.7401, 0.9149], ["As", "4e", 0.0084, 0.5608, 0.7538], ["As", "4e", 0.0411, 0.686, 0.2204], ["As", "4e", 0.4953, 0.5681, 0.2405], ["As", "4e", 0.4995, 0.6982, 0.7233]], "relaxed_in": "r²SCAN+rVV10", "starting_structure": "a measured one from the Crystallography Open Database"}, "ground_state": {"method": "r²SCAN+rVV10", "program": "dft", "energy_above_hull_meV_per_atom": 0, "magnetic_order": "none"}, "notes_on_the_results": {"notes": ["ε∞ is 9.73 and ε₀ is 15.9, and 1/ε∞ − 1/ε₀, as a mean over directions, is 0.0401. The longitudinal polar modes that screen most lie between 14 and 33 meV.", "Electrons, at a point near k = (0.5, 0.28, −0.5): the conductivity mass is 0.80, and α uses ⟨√m⟩² = 0.99, over 2 bands. Summed over the polar modes, α is 0.98, and with a mean phonon of 23 meV the length √(ħ/2mω) is 12.9 Å. The polaron is bound by 22.9 meV, and its mass is 1.0. With the band's anisotropy, the coupling is taken to add to the polaron's mass as α = 1.43 would in a round band. By direction and band, the masses run from about 0.19 to 11 or more, so one mass stands for them only roughly. None of these numbers for the electrons counts as a value, since in r²SCAN+rVV10 another valley at a point near k = (0.16, 0.01, −0.15), or a flat stretch of the band, lies within 0.05 eV of their edge, and the model leaves that out.", "Holes, at Γ: the conductivity mass is 0.74, and α uses ⟨√m⟩² = 0.83. Summed over the polar modes, α is 0.90, and with a mean phonon of 23 meV the length √(ħ/2mω) is 14.2 Å. The polaron is bound by 20.6 meV, and its mass is 0.90. With the band's anisotropy, the coupling is taken to add to the polaron's mass as α = 1.08 would in a round band. By direction and band, the masses run from about 0.49 to 2.2 or more, so one mass stands for them only roughly.", "With so narrow a calculated gap, ε∞ and a light band's mass can be far off, and the polarons' values with them.", "The remaining notes are on the crystal's structure and ground state.", "At its size, the gap in r²SCAN+rVV10 is typically 20 to 40% too narrow, by our tests, and can be under half the real one."]}, "run_times": {"this_property": ["r²SCAN+rVV10 finite-difference Γ-point phonons with their ground state (36 atoms, 24 k-points): 21 min on 16 vCPUs (Intel Xeon).", "r²SCAN DFPT permittivity and Born charges with their ground state (36 atoms, 24 k-points, further k-points of its own for the field's response): 12 min on 16 vCPUs (Intel Xeon).", "r²SCAN+rVV10 single point with band energies, 6 runs (36 atoms, 10 k-points): from 11 s (bands at 1 k-point) to 2.7 min (bands at 197 k-points) on 16 vCPUs (Intel Xeon), summing to 5.8 min.", "Together these used 10 vCPU-hours."]}}